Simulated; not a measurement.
{"formula": "Cs2AgAlAs2", "space_group": "Ibam", "property": "relaxed structure and formation energy", "method": {"name": "r²SCAN+rVV10", "program": "dft"}, "notes": ["A learned potential took the relaxation's first steps, and DFT finished it. No distortion of lower symmetry was looked for, except any that an order of spins or orbitals brings, so the crystal may be unstable against one.", "The hull is built from a list of measured and predicted phases of these elements, in the same method. Most of those were relaxed by a learned potential and then loosely by DFT, which in a few left the potential's cell as it was.", "In our tests the cohesive energies of 22 transition metals missed by 0.4 eV per atom on average, and a compound carries its elements' errors in proportion.", "The formation energy is relative to bcc Cs, fcc Ag, fcc Al and grey As.", "Our list of phases has no other structure of this formula, so none was compared.", "The gap in r²SCAN+rVV10 is typically 20 to 30% too narrow, by our tests."], "values": {"formation_energy_eV_per_atom": -0.577, "energy_above_hull_meV_per_atom": 35, "cohesive_energy_eV_per_atom": 3.01, "band_gap_eV": 1.2, "gap_is_direct": false, "least_direct_gap_eV": 1.24, "density_g_per_cm3": 5.33, "volume_Å3_per_atom": 28.56, "magnetic_order": "none", "dimensions_of_bonding": 3, "is_polar": false, "nearest_neighbours_Å": {"Al–As": 2.52, "Ag–As": 2.82, "Cs–As": 3.53}, "neighbours": {"Cs": "5 As (4 at 3.53 to 3.59 and 1 at 4.08 Å), 2 Ag at 3.65 Å, 2 Al at 3.84 Å and 6 Cs (2 at 4.06, 2 at 4.08 and 2 at 4.18 Å) [1 more As at 4.46 Å]", "Ag": "4 As at 2.82 Å, 2 Ag at 3.14 Å, 2 Al at 3.21 Å and 4 Cs at 3.65 Å [AgAs₄ tetrahedron, angles 98 to 119°]", "Al": "4 As at 2.52 Å, 2 Al at 3.14 Å and 2 Ag at 3.21 Å [AlAs₄ tetrahedron, angles 103 to 115°]", "As": "2 Al at 2.52 Å (77° apart), 2 Ag at 2.82 Å and 5 Cs (4 at 3.53 to 3.59 and 1 at 4.08 Å)"}, "lowest_mixture_of_other_formulas": [{"formula": "Cs3Al2As3", "space_group": "P2_1/m", "share_of_atoms": 0.667, "formation_energy_eV_per_atom": -0.755, "structure_is_by_analogy": true}, {"formula": "Cs3Ag3As2", "space_group": "R-3m", "share_of_atoms": 0.133, "formation_energy_eV_per_atom": -0.444, "structure_is_by_analogy": true}, {"formula": "Ag", "share_of_atoms": 0.117}, {"formula": "Cs2As3", "space_group": "Fmmm", "share_of_atoms": 0.083, "formation_energy_eV_per_atom": -0.591, "structure_is_from": "the Materials Project"}], "energy_above_that_mixture_meV_per_atom": 35}, "structure": {"cell": {"a": 6.411, "b": 17.03, "c": 6.278}, "sites": [["Cs", "8j", 0.2157, 0.1757, 0], ["Ag", "4a", 0, 0, 0.25], ["Al", "4b", 0.5, 0, 0.25], ["As", "8j", 0.2115, 0.4156, 0]], "relaxed_in": "r²SCAN+rVV10", "before_relaxation": {"source": "a calculated one from the Alexandria database", "space_group": "Ibam", "cell": {"a": 6.493, "b": 17.966, "c": 6.378}, "sites": [["Cs", "8j", 0.2207, 0.1676, 0], ["Ag", "4a", 0, 0, 0.25], ["Al", "4b", 0.5, 0, 0.25], ["As", "8j", 0.2116, 0.419, 0]]}}, "notes_on_the_results": {"notes": ["Through its 4 As, Ag shares edges with 2 Ag and 2 Al, and corners with 4 Al. Through its 4 As, Al shares edges with 2 Ag and 2 Al, and corners with 4 Ag. That count leaves out Cs.", "The crystal's strongest bonds, judged by their lengths, formed layers before its relaxation, and now form a three-dimensional network. A bond that joins them, Cs–As, has shortened from 4.52 to 4.08 Å.", "No moments survive from a start with parallel spins.", "The band gap is indirect, from the zone-boundary point k = (0, 1, 0) to Γ. The least direct gap lies at Γ. Here k is in the reciprocal axes of the conventional cell."], "on_the_method": {"known_error": "On compounds with a large volume per atom in our tests, it missed measured formation enthalpies by 0.06 eV per atom and volumes by 1.7% on average. Its competing phases and elements may have used any of our builds. Put on one zero, their energies agreed within 0.13 meV per atom in nine of ten, but about one magnetic run in fifty ended in another state."}}, "run_times": {"relaxation_and_ground_state": ["The learned potential PET-MAD, first guess at the structure, which DFT may not use (12 atoms): 12 s on 4 vCPUs (AMD EPYC).", "r²SCAN+rVV10 single point, 2 runs (12 atoms): 23 s (32 k-points, spin-polarised) and 23 s (120 k-points) on 4 vCPUs (Intel Xeon).", "r²SCAN+rVV10 relaxation (12 atoms, 32 k-points, 6 steps): 10 s on 16 vCPUs (Intel Xeon).", "r²SCAN+rVV10 single point with band energies (12 atoms, 32 k-points, bands at 60 k-points): 12 s on 16 vCPUs (Intel Xeon).", "r²SCAN+rVV10 single point with band energies (12 atoms, 32 k-points, bands at 16 k-points): 16 s on 4 vCPUs (Intel Xeon).", "Together these used 11 vCPU-minutes."]}}